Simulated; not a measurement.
{"material": "amorphous SiO₂/largely crystalline HfO₂ with an oxide layer of 50% Ga and 50% Ti", "family": "dipole layers between amorphous silica and largely crystalline hafnia", "design": {"dopant": "Ga", "codopant": "Ti", "share": 50}, "added_cations_1e14_per_cm2": {"Ga": 3.63, "Ti": 3.63}, "method": "Learned potentials made this structure. NEP89 quenched the two films, and PET-MAD relaxed them, and then, with every mass set to 25 u, melted the middle of the stack at 5000 K, held it at 3200 K for 4.5 ps, cooled it to 1400 K in 9 ps and then to 100 K, and relaxed it. r²SCAN at 500 eV (PAW, Γ point, dipole correction) then relaxed it for up to 12 steps, towards 0.12 eV/Å. Atoms tagged 0 stayed where the potentials put them, and those tagged 2 moved as one body. The undoped stacks' and crystalline oxides' values were calculated beforehand in the DFT code, with the same PAW files. A threshold shift is the vacuum step of a blank, which is the same stack with a layer of HfO₂, less this stack's.", "check_against_measurements": "This method missed its check: for six elements, differences between mean shifts were 0.32 V off, where 0.25 was allowed and predicting no change gives 0.44. That supports a large change's direction, and not its size. The other quantities are unchecked. No measured shift was compared for Ga. Measured with Ti alone, in other stacks: about +0.25 V for 1 nm of its oxide (Maeng et al., Applied Physics Letters 96, 082905, 2010).", "limits": "There is no silicon channel, gate metal or fixed charge, and the layer was put at the interface by hand. The potentials have no explicit long-range electrostatics. PET-MAD's energies favour large dipoles more than r²SCAN's do, so it probably exaggerates differences between layers. The slab's free faces can set its gap. The melt's height is fixed by an assumed volume for each oxide, which the added thickness mostly repeats.", "note": "This is one small glass. Its step scatters from glass to glass by 0.6 to 1.2 V, depending on the layer, so only the mean of many is a prediction. A state's shares are as the DFT code divides it among the atoms, and another division would give other shares.", "zero_of_the_shifts": "The blank only adds HfO₂ to HfO₂, which should shift nothing, yet its vacuum step lies 0.26 ± 0.05 V from that of the stack with no layer, for an unknown cause. So the zero of these shifts is unsure by about that much, and those from the blank were mostly more negative than the measured ones.", "threshold_shift_of_all_cells_V": {"mean": 0.102, "standard_error": 0.063, "cells": 127, "mean_from_the_stack_with_no_layer": 0.364}, "r2SCAN": {"vacuum_step_hafnia_less_silica_eV": -0.296, "slab_gap_eV": 2.627, "highest_filled_state_shares": {"O": 0.95, "Si": 0.0, "Hf": 0.05, "Ga": 0.0, "Ti": 0.0}, "lowest_empty_state_shares": {"O": 0.19, "Si": 0.01, "Hf": 0.01, "Ga": 0.0, "Ti": 0.79}, "threshold_shift_V": -0.477, "largest_force_left_eV_per_angstrom": 0.114, "dopants": {"Ga": {"effective_coordination_number": 3.89, "oxygen_bond_angstrom": 1.843, "share_of_its_oxygens_on_Si": 0.33, "share_of_its_oxygens_on_Hf": 0.4}, "Ti": {"effective_coordination_number": 3.77, "oxygen_bond_angstrom": 1.818, "share_of_its_oxygens_on_Si": 0.23, "share_of_its_oxygens_on_Hf": 0.46}}, "Si_O_Si_bridges": 44, "oxygens_on_one_Si": 8, "O_O_bonds": 0}, "structure_from_the_learned_potentials": {"cell_angstrom": [10.5, 10.5, 29.0], "elements": "O O O O O O Si O O O O Si O Si O O O O O O Si Si O O O Si O O Si Si O O Si O O O Si Si O O O Si O Si O Si O O O O O Si Si Si O O Si Si O Si O Si O Si O O O Si O O O Si O O O Hf O O O Hf Hf Hf O O O Hf Hf O O O O O O O O O O O Hf O O Hf O Hf O Hf O O Hf Hf O O Hf O O Hf Hf Hf O O O O O Hf Hf Hf O O O O O O Hf O O O Hf Hf O O Hf Hf O O Ga Ti O O O O Ti O O O O O O Ga Ga Ga O O Ti O Ti O", "tags": "1000110101101101010001000110101111010011010010111001100011011011001000101211222212112122121222211111122121122121211221122221211112122112111222121111111111111111111111", "positions_angstrom": [[7.333, 5.295, 14.718], [0.661, 9.747, 8.302], [6.392, 0.08, 6.038], [7.056, 6.276, 7.927], [9.08, 0.72, 11.767], [6.622, 4.259, 9.725], [3.548, 4.322, 8.549], [0.829, 0.471, 13.138], [1.014, 5.761, 5.68], [2.171, 8.964, 10.61], [8.735, 2.779, 15.251], [2.032, 4.522, 5.978], [3.662, 5.85, 12.362], [6.613, 9.352, 10.088], [0.21, 8.219, 6.184], [8.642, 2.075, 9.58], [8.786, 9.761, 7.027], [3.653, 5.25, 9.861], [6.623, 9.384, 8.452], [3.448, 2.837, 9.197], [7.683, 5.137, 8.858], [3.917, 6.983, 13.49], [4.848, 4.446, 7.58], [6.923, 8.059, 6.102], [3.56, 4.6, 5.327], [10.215, 6.2, 9.698], [4.869, 3.574, 11.582], [0.083, 6.417, 8.091], [1.628, 10.081, 9.604], [8.781, 2.547, 8.052], [8.084, 7.214, 12.856], [2.343, 3.718, 11.69], [0.242, 9.669, 13.962], [1.159, 8.908, 15.009], [0.452, 0.403, 5.924], [0.004, 2.785, 11.9], [10.4, 6.648, 6.481], [6.131, 1.59, 6.605], [0.55, 4.957, 10.322], [7.982, 8.718, 10.738], [1.228, 3.154, 5.53], [0.797, 4.183, 11.743], [7.602, 1.926, 7.164], [0.953, 1.858, 6.491], [10.211, 7.42, 10.771], [5.069, 4.354, 5.973], [8.654, 5.801, 9.913], [5.27, 8.749, 10.666], [7.148, 2.561, 11.751], [2.431, 1.623, 7.1], [10.278, 2.245, 7.545], [0.16, 1.174, 11.832], [7.964, 1.407, 10.857], [3.51, 1.493, 8.292], [5.62, 2.829, 5.653], [5.017, 1.381, 7.758], [6.956, 6.208, 13.44], [6.406, 3.967, 11.285], [8.871, 6.285, 5.994], [3.615, 4.615, 11.363], [0.856, 0.751, 10.446], [7.275, 6.494, 6.336], [6.811, 5.186, 12.184], [9.037, 8.008, 11.769], [2.263, 4.556, 7.59], [8.531, 4.134, 7.92], [6.708, 0.452, 10.549], [10.399, 9.663, 6.857], [6.222, 5.468, 5.581], [3.064, 0.186, 9.101], [9.954, 8.826, 12.823], [7.186, 9.444, 6.917], [9.363, 9.679, 18.028], [4.054, 10.22, 23.661], [5.766, 1.425, 18.135], [9.333, 8.141, 19.545], [9.29, 2.573, 21.66], [7.55, 7.78, 23.616], [7.556, 10.222, 23.664], [5.802, 3.821, 23.244], [5.774, 2.875, 19.539], [7.553, 1.162, 22.139], [7.498, 0.504, 16.232], [7.592, 1.428, 20.021], [4.052, 2.527, 23.611], [0.619, 0.159, 18.373], [4.056, 6.407, 22.138], [9.303, 0.043, 21.85], [4.146, 3.95, 19.521], [4.051, 4.97, 23.669], [4.081, 9.236, 19.8], [2.296, 2.567, 21.658], [0.557, 4.967, 23.673], [9.298, 7.821, 21.658], [5.805, 0.044, 21.846], [2.312, 9.645, 18.034], [2.708, 1.678, 17.893], [9.218, 6.805, 18.056], [2.405, 3.03, 19.531], [7.474, 6.634, 20.021], [0.613, 6.689, 19.928], [5.806, 9.072, 23.236], [5.799, 2.57, 21.655], [6.903, 3.535, 15.448], [7.552, 4.972, 23.673], [9.334, 2.969, 19.559], [2.152, 3.483, 14.94], [0.547, 2.525, 23.614], [9.3, 3.822, 23.248], [5.725, 7.923, 19.578], [5.805, 5.291, 21.854], [4.016, 1.416, 20.035], [7.553, 6.41, 22.143], [4.024, 6.777, 19.989], [4.186, 0.587, 12.192], [2.307, 9.069, 23.236], [0.557, 6.404, 22.141], [7.491, 0.173, 18.424], [7.496, 4.0, 19.759], [2.312, 7.816, 21.651], [7.546, 2.528, 23.616], [4.06, 7.778, 23.609], [9.305, 5.295, 21.861], [2.342, 8.014, 19.501], [4.053, 1.158, 22.136], [0.488, 5.517, 18.147], [0.592, 9.205, 19.823], [7.533, 9.151, 19.766], [0.566, 1.491, 19.862], [0.562, 7.775, 23.608], [5.509, 6.848, 13.835], [2.305, 5.289, 21.851], [9.304, 9.073, 23.241], [5.812, 9.414, 17.948], [9.304, 4.312, 17.979], [0.555, 10.216, 23.667], [7.625, 5.475, 18.319], [4.107, 0.167, 18.415], [0.619, 1.283, 16.433], [2.301, 0.041, 21.847], [0.552, 1.157, 22.141], [2.303, 3.82, 23.244], [0.531, 5.12, 13.025], [5.806, 7.819, 21.651], [2.358, 7.944, 16.035], [5.6, 1.381, 12.814], [0.56, 4.05, 19.819], [2.877, 6.523, 14.726], [9.452, 10.313, 14.824], [6.611, 0.019, 13.455], [1.468, 5.127, 14.643], [6.065, 6.802, 17.816], [4.019, 8.667, 16.11], [1.864, 4.035, 17.745], [1.889, 7.108, 17.661], [0.481, 5.563, 15.973], [6.504, 4.0, 17.301], [1.909, 2.661, 16.511], [3.748, 9.35, 11.507], [5.634, 8.07, 16.548], [5.634, 2.523, 14.269], [7.086, 8.326, 15.473], [9.299, 1.364, 16.108], [9.063, 1.662, 17.953], [7.602, 9.858, 14.822], [3.535, 8.443, 13.059]]}, "structure_after_r2SCAN": {"cell_angstrom": [10.5, 10.5, 29.0], "elements": "O O O O O O Si O O O O Si O Si O O O O O O Si Si O O O Si O O Si Si O O Si O O O Si Si O O O Si O Si O Si O O O O O Si Si Si O O Si Si O Si O Si O Si O O O Si O O O Si O O O Hf O O O Hf Hf Hf O O O Hf Hf O O O O O O O O O O O Hf O O Hf O Hf O Hf O O Hf Hf O O Hf O O Hf Hf Hf O O O O O Hf Hf Hf O O O O O O Hf O O O Hf Hf O O Hf Hf O O Ga Ti O O O O Ti O O O O O O Ga Ga Ga O O Ti O Ti O", "tags": "1000110101101101010001000110101111010011010010111001100011011011001000101211222212112122121222211111122121122121211221122221211112122112111222121111111111111111111111", "positions_angstrom": [[7.25, 5.373, 14.678], [0.661, 9.747, 8.302], [6.392, 0.08, 6.038], [7.056, 6.276, 7.927], [9.084, 0.802, 11.748], [6.592, 4.28, 9.7], [3.548, 4.322, 8.549], [0.907, 0.561, 12.959], [1.014, 5.761, 5.68], [2.083, 9.073, 10.66], [8.765, 3.066, 15.023], [2.032, 4.522, 5.978], [3.714, 5.876, 12.374], [6.596, 9.412, 10.08], [0.21, 8.219, 6.184], [8.642, 2.128, 9.588], [8.786, 9.761, 7.027], [3.674, 5.264, 9.853], [6.623, 9.384, 8.452], [3.448, 2.837, 9.197], [7.683, 5.137, 8.858], [3.973, 7.103, 13.413], [4.848, 4.446, 7.58], [6.923, 8.059, 6.102], [3.56, 4.6, 5.327], [10.211, 6.225, 9.682], [4.864, 3.58, 11.574], [0.083, 6.417, 8.091], [1.594, 10.146, 9.592], [8.781, 2.547, 8.052], [8.177, 7.177, 12.796], [2.34, 3.768, 11.671], [0.273, 9.822, 13.828], [1.191, 9.078, 14.87], [0.452, 0.403, 5.924], [-0.021, 2.894, 11.852], [10.4, 6.648, 6.481], [6.131, 1.59, 6.605], [0.591, 4.999, 10.25], [7.947, 8.766, 10.75], [1.228, 3.154, 5.53], [0.805, 4.271, 11.695], [7.602, 1.926, 7.164], [0.953, 1.858, 6.491], [10.197, 7.482, 10.704], [5.069, 4.354, 5.973], [8.661, 5.784, 9.92], [5.227, 8.858, 10.642], [7.136, 2.623, 11.741], [2.431, 1.623, 7.1], [10.278, 2.245, 7.545], [0.156, 1.292, 11.723], [7.938, 1.461, 10.856], [3.51, 1.493, 8.292], [5.62, 2.829, 5.653], [5.017, 1.381, 7.758], [6.969, 6.282, 13.378], [6.396, 4.012, 11.261], [8.871, 6.285, 5.994], [3.621, 4.653, 11.366], [0.815, 0.892, 10.31], [7.275, 6.494, 6.336], [6.744, 5.259, 12.136], [9.048, 8.056, 11.729], [2.263, 4.556, 7.59], [8.531, 4.134, 7.92], [6.716, 0.518, 10.452], [10.399, 9.663, 6.857], [6.222, 5.468, 5.581], [3.064, 0.186, 9.101], [9.926, 8.932, 12.765], [7.186, 9.444, 6.917], [9.443, 10.026, 17.762], [4.138, 10.587, 23.398], [5.839, 1.749, 17.844], [9.414, 8.49, 19.286], [9.375, 2.94, 21.397], [7.634, 8.146, 23.353], [7.64, 10.589, 23.401], [5.886, 4.188, 22.981], [5.871, 3.239, 19.247], [7.637, 1.529, 21.876], [7.526, 0.872, 15.964], [7.663, 1.791, 19.746], [4.136, 2.894, 23.348], [0.719, 0.472, 18.126], [4.141, 6.774, 21.875], [9.388, 0.41, 21.587], [4.22, 4.289, 19.267], [4.135, 5.337, 23.406], [4.17, 9.583, 19.535], [2.381, 2.934, 21.396], [0.641, 5.334, 23.41], [9.382, 8.188, 21.395], [5.89, 0.411, 21.584], [2.398, 9.926, 17.748], [2.773, 1.968, 17.64], [9.311, 7.137, 17.817], [2.502, 3.353, 19.28], [7.57, 7.007, 19.76], [0.695, 7.038, 19.685], [5.89, 9.439, 22.973], [5.883, 2.937, 21.393], [6.877, 3.609, 15.433], [7.636, 5.338, 23.41], [9.409, 3.312, 19.315], [2.207, 3.752, 14.693], [0.631, 2.892, 23.351], [9.384, 4.188, 22.985], [5.811, 8.267, 19.322], [5.889, 5.658, 21.591], [4.095, 1.758, 19.758], [7.637, 6.777, 21.881], [4.118, 7.126, 19.724], [4.087, 0.731, 12.142], [2.391, 9.436, 22.973], [0.641, 6.771, 21.878], [7.57, 0.517, 18.178], [7.598, 4.371, 19.566], [2.397, 8.183, 21.389], [7.63, 2.895, 23.353], [4.144, 8.144, 23.346], [9.389, 5.661, 21.598], [2.434, 8.337, 19.258], [4.137, 1.525, 21.873], [0.562, 5.82, 17.926], [0.68, 9.549, 19.56], [7.616, 9.515, 19.513], [0.642, 1.827, 19.588], [0.646, 8.142, 23.345], [5.575, 7.045, 13.721], [2.389, 5.656, 21.588], [9.388, 9.44, 22.978], [5.906, 9.735, 17.68], [9.363, 4.635, 17.734], [0.639, 10.583, 23.404], [7.714, 5.816, 18.105], [4.191, 0.493, 18.148], [0.703, 1.584, 16.164], [2.386, 0.408, 21.584], [0.636, 1.524, 21.878], [2.387, 4.187, 22.981], [0.532, 5.305, 12.886], [5.89, 8.186, 21.389], [2.476, 8.229, 15.873], [5.446, 1.61, 12.784], [0.64, 4.391, 19.571], [2.973, 6.706, 14.68], [9.523, 10.577, 14.646], [6.597, 0.302, 13.273], [1.512, 5.398, 14.477], [6.16, 7.118, 17.562], [4.114, 8.987, 15.857], [1.941, 4.332, 17.491], [1.997, 7.369, 17.454], [0.491, 5.816, 15.775], [6.518, 4.252, 17.243], [1.988, 2.957, 16.273], [3.708, 9.494, 11.459], [5.72, 8.383, 16.303], [5.529, 2.686, 14.28], [7.188, 8.638, 15.246], [9.39, 1.675, 15.875], [9.116, 2.007, 17.687], [7.664, 10.178, 14.603], [3.517, 8.527, 12.957]]}, "run_times": ["melt and quench of 2 cells with the learned potential PET-MAD, 64 runs (166 atoms): 3,446 to 5,649 s each on 4 vCPUs (AMD EPYC).", "r²SCAN relaxation, 128 runs (166 atoms): 92 to 744 s each on 16 vCPUs (AMD EPYC, Intel Xeon).", "HSE06 single point, 4 runs (166 atoms): 446 to 1,304 s each on 16 vCPUs (AMD EPYC, Intel Xeon)."]}